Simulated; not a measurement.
{"series": "Ions by the loss of Cl from IrMeClₙ, in the gas", "what_changes": "the number of Cl ligands, n", "about": "These values are gathered from the members' own records, and the series may have further members that aren't given here. A pair of members is compared in the methods that have both. The methods disagree on it if two put it in opposite orders, each by more than any stated margin, and it's otherwise too close to tell if one is within that margin. Signs are counted likewise. A percentage is null where the mean size is within the margin. Agreement between methods doesn't show that they're right.", "quantities": [{"quantity": "the threshold at 0 K of dissociative attachment, with the electron on what is lost, in eV", "methods_and_checks": ["A threshold is the least energy that an electron has to bring for the parts at rest, with no barrier or resonance calculated, and a negative one means that the step gives out energy. Single points in PySCF, in a triple-zeta basis with diffuse functions (quadruple zeta for CCSD(T)), on ωB97X-D3(BJ) structures, with a shared spin–orbit shift and, unless the value is vertical, zero-point energy. A member may never have been made. Each ion has the lowest form that any start reached. Other isomers weren't searched for, and may lie lower. Thresholds of attachment aren't checked against measurements."], "members": [{"member": "e⁻ + IrMeCl → IrMe + Cl⁻", "note": "The quartet of IrMeCl lies too close to its doublet to be sure of its spin.", "ωB97M-V": -0.23, "PBE0-D3(BJ)": -0.11, "r²SCAN-D4": -0.11, "B2GP-PLYP-D3(BJ)": -0.22, "CCSD(T)": -0.25}, {"member": "e⁻ + IrMeCl2 → IrMeCl + Cl⁻", "note": "The quartet of IrMeCl lies too close to its doublet to be sure of its spin.", "ωB97M-V": -0.02, "PBE0-D3(BJ)": 0.19, "r²SCAN-D4": 0.35, "B2GP-PLYP-D3(BJ)": 0.1, "CCSD(T)": 0.11}, {"member": "e⁻ + IrMeCl3 → IrMeCl2 + Cl⁻", "ωB97M-V": -1.25, "PBE0-D3(BJ)": -1.07, "r²SCAN-D4": -1.01, "B2GP-PLYP-D3(BJ)": -1.06, "CCSD(T)": -1.22}], "agreement": {"margin": 0.05, "all methods": {"on_each_member's_sign": {"agree": 2, "disagree": 0, "too_close_to_tell": 1}, "on_each_pair's_order": {"agree": 3, "disagree": 0}}, "PBE0-D3(BJ) against ωB97M-V": {"on_each_member's_sign": {"agree": 2, "disagree": 0, "too_close_to_tell": 1}, "on_each_pair's_order": {"agree": 3, "disagree": 0}, "mean_difference": 0.17, "mean_absolute_difference_as_percent_of_the_mean_size": 34.0, "mean_absolute_difference_in_changes_between_members_as_percent_of_their_mean_size": 7.3}, "r²SCAN-D4 against ωB97M-V": {"on_each_member's_sign": {"agree": 2, "disagree": 0, "too_close_to_tell": 1}, "on_each_pair's_order": {"agree": 3, "disagree": 0}, "mean_difference": 0.243, "mean_absolute_difference_as_percent_of_the_mean_size": 48.7, "mean_absolute_difference_in_changes_between_members_as_percent_of_their_mean_size": 20.3}, "B2GP-PLYP-D3(BJ) against ωB97M-V": {"on_each_member's_sign": {"agree": 2, "disagree": 0, "too_close_to_tell": 1}, "on_each_pair's_order": {"agree": 3, "disagree": 0}, "mean_difference": 0.107, "mean_absolute_difference_as_percent_of_the_mean_size": 21.3, "mean_absolute_difference_in_changes_between_members_as_percent_of_their_mean_size": 14.6}, "CCSD(T) against ωB97M-V": {"on_each_member's_sign": {"agree": 2, "disagree": 0, "too_close_to_tell": 1}, "on_each_pair's_order": {"agree": 3, "disagree": 0}, "mean_difference": 0.0467, "mean_absolute_difference_as_percent_of_the_mean_size": 12.0, "mean_absolute_difference_in_changes_between_members_as_percent_of_their_mean_size": 12.2}}}, {"quantity": "the threshold at 0 K of dissociative ionisation, in eV", "methods_and_checks": ["A threshold is the least energy that an electron has to bring for the parts at rest, with no barrier or resonance calculated, and a negative one means that the step gives out energy. Single points in PySCF, in a triple-zeta basis with diffuse functions (quadruple zeta for CCSD(T)), on ωB97X-D3(BJ) structures, with a shared spin–orbit shift and, unless the value is vertical, zero-point energy. A member may never have been made. Each ion has the lowest form that any start reached. Other isomers weren't searched for, and may lie lower. The check that follows covers only the members that are marked as within it. On 16 measured thresholds of dissociative ionisation (of halomethanes, three hydrides and three carbonyls), ωB97M-V is off by a mean of 0.25 eV (2.1%), which passes the limit of 3% that was set beforehand, as do its trends."], "members": [{"member": "e⁻ + IrMeCl → IrMe⁺ + Cl + 2 e⁻", "note": "The quartet of IrMeCl lies too close to its doublet to be sure of its spin.", "ωB97M-V": 11.65, "PBE0-D3(BJ)": 11.62, "r²SCAN-D4": 11.76, "B2GP-PLYP-D3(BJ)": 11.63, "CCSD(T)": 11.6}, {"member": "e⁻ + IrMeCl2 → IrMeCl⁺ + Cl + 2 e⁻", "ωB97M-V": 12.19, "PBE0-D3(BJ)": 12.24, "r²SCAN-D4": 12.34, "B2GP-PLYP-D3(BJ)": 12.23, "CCSD(T)": 12.29}, {"member": "e⁻ + IrMeCl3 → IrMeCl2⁺ + Cl + 2 e⁻", "note": "The methods disagree on the spin of IrMeCl2⁺: the doublet is lower in B2GP-PLYP-D3(BJ), by up to 0.07 eV. The relaxed IrMeCl2⁺ is taken as the quartet in every method.", "ωB97M-V": 11.72, "PBE0-D3(BJ)": 11.63, "r²SCAN-D4": 11.61, "B2GP-PLYP-D3(BJ)": 11.72, "CCSD(T)": 11.67}], "agreement": {"margin": 0.05, "all methods": {"on_each_member's_sign": {"agree": 3, "disagree": 0}, "on_each_pair's_order": {"agree": 2, "disagree": 1}}, "PBE0-D3(BJ) against ωB97M-V": {"on_each_member's_sign": {"agree": 3, "disagree": 0}, "on_each_pair's_order": {"agree": 2, "disagree": 0, "too_close_to_tell": 1}, "mean_difference": -0.0233, "mean_absolute_difference_as_percent_of_the_mean_size": 0.5, "mean_absolute_difference_in_changes_between_members_as_percent_of_their_mean_size": 25.9}, "r²SCAN-D4 against ωB97M-V": {"on_each_member's_sign": {"agree": 3, "disagree": 0}, "on_each_pair's_order": {"agree": 2, "disagree": 1}, "mean_difference": 0.05, "mean_absolute_difference_as_percent_of_the_mean_size": 1.0, "mean_absolute_difference_in_changes_between_members_as_percent_of_their_mean_size": 48.1}, "B2GP-PLYP-D3(BJ) against ωB97M-V": {"on_each_member's_sign": {"agree": 3, "disagree": 0}, "on_each_pair's_order": {"agree": 3, "disagree": 0}, "mean_difference": 0.00667, "mean_absolute_difference_as_percent_of_the_mean_size": 0.2, "mean_absolute_difference_in_changes_between_members_as_percent_of_their_mean_size": 11.1}, "CCSD(T) against ωB97M-V": {"on_each_member's_sign": {"agree": 3, "disagree": 0}, "on_each_pair's_order": {"agree": 3, "disagree": 0}, "mean_difference": 0.0, "mean_absolute_difference_as_percent_of_the_mean_size": 0.6, "mean_absolute_difference_in_changes_between_members_as_percent_of_their_mean_size": 27.8}}}, {"quantity": "the threshold at 0 K of dissociative attachment, with the electron on what remains, in eV", "methods_and_checks": ["A threshold is the least energy that an electron has to bring for the parts at rest, with no barrier or resonance calculated, and a negative one means that the step gives out energy. Single points in PySCF, in a triple-zeta basis with diffuse functions (quadruple zeta for CCSD(T)), on ωB97X-D3(BJ) structures, with a shared spin–orbit shift and, unless the value is vertical, zero-point energy. A member may never have been made. Each ion has the lowest form that any start reached. Other isomers weren't searched for, and may lie lower. Thresholds of attachment aren't checked against measurements."], "members": [{"member": "e⁻ + IrMeCl → IrMe⁻ + Cl", "note": "The quartet of IrMeCl lies too close to its doublet to be sure of its spin. In the reference determinant of B2GP-PLYP-D3(BJ), IrMe⁻ is a mixture of spins (⟨S²⟩ is 0.98, against 0.75 for a pure doublet), which makes B2GP-PLYP-D3(BJ) less sure.", "ωB97M-V": 2.39, "PBE0-D3(BJ)": 2.33, "r²SCAN-D4": 2.36, "B2GP-PLYP-D3(BJ)": 2.25, "CCSD(T)": 2.06}, {"member": "e⁻ + IrMeCl2 → IrMeCl⁻ (rearranged) + Cl", "note": "IrMeCl⁻ has 1 stretched or broken C–H bond (2.26 Å) and 1 new Ir–H contact at a bonding distance (1.54 Å). So this value isn't comparable with an intact ion's. The methods disagree on the spin of IrMeCl⁻: the triplet is lower in ωB97M-V, by up to 0.09 eV. The relaxed IrMeCl⁻ is taken as the singlet in every method. ωB97M-V is 0.42 eV from CCSD(T) for this value, so the main value is unsure.", "ωB97M-V": 1.33, "PBE0-D3(BJ)": 1.42, "r²SCAN-D4": 1.43, "B2GP-PLYP-D3(BJ)": 0.91, "CCSD(T)": 0.91}, {"member": "e⁻ + IrMeCl3 → IrMeCl2⁻ + Cl", "ωB97M-V": -0.49, "PBE0-D3(BJ)": -0.19, "r²SCAN-D4": 0.04, "B2GP-PLYP-D3(BJ)": -0.33, "CCSD(T)": -0.5}], "agreement": {"margin": 0.05, "all methods": {"on_each_member's_sign": {"agree": 2, "disagree": 0, "too_close_to_tell": 1}, "on_each_pair's_order": {"agree": 3, "disagree": 0}}, "PBE0-D3(BJ) against ωB97M-V": {"on_each_member's_sign": {"agree": 3, "disagree": 0}, "on_each_pair's_order": {"agree": 3, "disagree": 0}, "mean_difference": 0.11, "mean_absolute_difference_as_percent_of_the_mean_size": 10.7, "mean_absolute_difference_in_changes_between_members_as_percent_of_their_mean_size": 12.5}, "r²SCAN-D4 against ωB97M-V": {"on_each_member's_sign": {"agree": 2, "disagree": 0, "too_close_to_tell": 1}, "on_each_pair's_order": {"agree": 3, "disagree": 0}, "mean_difference": 0.2, "mean_absolute_difference_as_percent_of_the_mean_size": 15.7, "mean_absolute_difference_in_changes_between_members_as_percent_of_their_mean_size": 19.4}, "B2GP-PLYP-D3(BJ) against ωB97M-V": {"on_each_member's_sign": {"agree": 3, "disagree": 0}, "on_each_pair's_order": {"agree": 3, "disagree": 0}, "mean_difference": -0.133, "mean_absolute_difference_as_percent_of_the_mean_size": 17.1, "mean_absolute_difference_in_changes_between_members_as_percent_of_their_mean_size": 20.1}, "CCSD(T) against ωB97M-V": {"on_each_member's_sign": {"agree": 3, "disagree": 0}, "on_each_pair's_order": {"agree": 3, "disagree": 0}, "mean_difference": -0.253, "mean_absolute_difference_as_percent_of_the_mean_size": 18.1, "mean_absolute_difference_in_changes_between_members_as_percent_of_their_mean_size": 14.2}}}]}